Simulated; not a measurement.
{"step": "SiF2N(CH3)2* → SiFN(CH3)2* + F*", "face": "NiSi(010)", "about": "Part of a network of reactions for the thermal atomic layer deposition of NiSi on itself. The slab was cut from the crystal at rev-vdW-DF2's lattice (a = 5.156, b = 3.364, c = 5.600 Å), and is 6.7 Å thick, with its lowest 40% of atoms held and Ni and Si outermost. In rev-vdW-DF2 its surface energy is 16% above that of the lowest face that was tried, (111), at chemical potentials midway between those of the film's equilibria with its two neighbouring solids. In rev-vdW-DF2's tests of this slab with Cl, CO and an adatom, a finer k-mesh than the energies' moved an energy of adsorption by up to 0.01 eV (0.9%), a wider cell (where the site was the same) by 0.05 eV (3.9%), and more held layers by 0.03 eV (2.3%), where the percentages are of those energies' mean size. Large adsorbates in the wide cell also shift the top atoms sideways, by up to 0.5 Å, which those tests don't cover. ", "method": "Plane-wave PAW DFT in our DFT code. rev-vdW-DF2 made the structures and vibrations, from starts that learned potentials proposed, and r²SCAN+rVV10, optB88-vdW and RPBE are single points on those structures. optB88-vdW is close kin to rev-vdW-DF2, so their agreement shows little, and RPBE has no dispersion, so it binds large fragments too weakly. A star marks what is adsorbed. Each fragment is alone in its cell on a clean face, where a film that grows is crowded and rough. Energies are electronic, with no zero-point energy unless they say so. The slab is Ni40Si40, with its lowest 32 atoms held, in a cell of 1.16 nm² by 22.5 Å, with a dipole correction. Its k-mesh is 2×2 shifted for structures and 3×3 shifted for energies, which are extrapolated from a Gaussian smearing of 0.2 eV. Each energy had a search for lower electronic states. rev-vdW-DF2's also tested for a magnet, and the other methods have spin only where it found one. Wavenumbers are with the slab held still, so by the reduced mass the stretch of a bond to one of its atoms is too low, by up to about half where that atom is much the lighter. Reactants and products are each at their lowest found, and apart, from runs that aren't among those timed here. Atoms count as bonded within 1.22 times the sum of their covalent radii plus 0.1 Å, and hollows of different stacking aren't told apart.", "search": "The learned potential PET-MAD began 18 scans and 40 guesses with the bonds half made, and refined the lowest, which it also tried at 24 other places. Another learned potential climbed from 32 copies of the lowest tops. DFT tried 3 of the lowest paths, and a lower one may exist. Moves between sites and conformers are taken to be faster than the step. One calculator jumped between all these structures, which is the likely cause of any warning on its trajectory's energy.", "known_errors": ["Against 15 barriers of small molecules on Ru, Rh, Ir and NiAl, derived from measurements (three are those of functionals that match molecular beams, one of them RPBE), the mean absolute error was 0.41 eV (46% of the mean size) in rev-vdW-DF2, 0.50 (55%) in r²SCAN+rVV10, 0.35 (39%) in optB88-vdW and 0.16 (18%) in RPBE. On average rev-vdW-DF2 put the 7 from the gas 0.56 eV (77%) too low, the 5 splittings on the surface 0.29 eV (31%) too low and the 3 recombinations 0.28 eV (22%) too high. In rev-vdW-DF2, 29 differences between them of over 0.2 eV (0.87 on average) were 58% off, and 86% had the right sign. So rev-vdW-DF2 missed our pass mark (0.2 eV and 25%, with differences under 50% off and 85% right in sign). RPBE met it. Trends between faces are barely tested. No measured case had a halogen, a precursor or a large ligand, or was on Mo or a silicide.", "A random 162 steps were searched again on PET-MAD alone, about three times as hard and from another seed. In rev-vdW-DF2 its top was over 0.1 eV lower (about 14% of a typical barrier) in 24, and that much higher in 11. Only 10 of the lower ones were converged saddles that lead to the products, and those were at most 0.5 eV lower.", "As a test of the program alone, VASP made r²SCAN+rVV10 single points on the same structures for 1099 steps of smaller fragments without spin. Its barriers differed from our DFT code's by a mean 0.004 eV (0.6% of their mean size), and by at most 0.03."], "outcome": "The top is a saddle that was converged on DFT's forces, with a negative curvature along its mode. DFT relaxations from its two sides gave the structures before and after it. Those could stop at 0.05 eV/Å, so either may be a shelf and no true minimum.", "top_above_the_reactants_eV": {"rev-vdW-DF2": 0.49, "r²SCAN+rVV10": 0.51, "optB88-vdW": 0.52, "RPBE": 0.55, "range": "0.06 eV, 12% of their mean size (0.03 eV without RPBE)"}, "reaction_energy_eV": {"rev-vdW-DF2": -0.45, "r²SCAN+rVV10": -0.55, "optB88-vdW": -0.39, "RPBE": -0.51, "range": "0.16 eV, 34% of their mean size (0.16 eV without RPBE)", "signs": "agree"}, "rates": {"about": "By transition-state theory, at kT/h over the highest in free energy of the top and the two sides, with no tunnelling, diffusion or count of equivalent paths. Where two fragments meet, a constant is per site, and is to be multiplied by both coverages. The adsorbate's atoms vibrate harmonically on a rigid slab, with imaginary modes and those under 50 cm⁻¹ raised to that, which understates the entropy of what is loosely bound.", "°C": [200, 300, 400], "forward": {"rev-vdW-DF2_zero_point_change_to_the_top_eV": -0.03, "rev-vdW-DF2_prefactor_over_the_top_at_300_°C_per_s": "3.6e+12", "log10_rate_constant_per_s": {"rev-vdW-DF2": [7.7, 8.6, 9.2], "r²SCAN+rVV10": [7.4, 8.4, 9.0], "optB88-vdW": [7.3, 8.3, 8.9], "RPBE": [7.0, 8.0, 8.7], "range": [0.7, 0.6, 0.5], "range_without_RPBE": [0.4, 0.3, 0.3]}}, "backward": {"rev-vdW-DF2_zero_point_change_to_the_top_eV": -0.01, "rev-vdW-DF2_prefactor_over_the_top_at_300_°C_per_s": "3.7e+12", "log10_rate_constant_per_s": {"rev-vdW-DF2": [2.6, 4.4, 5.6], "r²SCAN+rVV10": [1.3, 3.3, 4.7], "optB88-vdW": [2.9, 4.6, 5.8], "RPBE": [1.3, 3.2, 4.6], "range": [1.6, 1.4, 1.2], "range_without_RPBE": [1.6, 1.3, 1.1]}}}, "in_rev-vdW-DF2": {"apart": {"SiF2N(CH3)2*": "N to 1 Si; Si to 1 Ni", "SiFN(CH3)2*": "N to 1 Si; Si to 1 Ni and 2 Si", "F*": "F to 1 Si"}, "along_the_path": {"before": {"eV_against_the_top_on_the_structures_mesh": -0.5, "parting_Si10–F11_Å": 1.62, "bonded": "N to 1 Si; Si to 1 Ni"}, "top": {"eV_against_the_top_on_the_structures_mesh": 0.0, "parting_Si10–F11_Å": 2.34, "bonded": "N to 1 Si; Si to 1 Ni and 1 Si; F to 1 Si"}, "after": {"eV_against_the_top_on_the_structures_mesh": -0.67, "parting_Si10–F11_Å": 3.94, "bonded": "N to 1 Si; Si to 2 Ni and 1 Si; F to 1 Si"}}, "at_the_top": {"bonds_to_the_slab_Å": {"N5–Si(s)": [1.98], "Si10–Ni(s)": [2.14], "Si10–Si(s)": [2.75], "F11–Si(s)": [1.71]}, "own_bonds_Å": {"C1–N5": 1.5, "N5–C6": 1.51, "N5–Si10": 1.89, "Si10–F12": 1.61}, "bader_charge_e": -0.77, "bader_charges_e": {"C1": 0.24, "N5": -1.5, "C6": 0.26, "Si10": 1.73, "F11": -0.88, "F12": -0.85}, "work_function_eV": {"clean": 5.01, "with_it": 4.32}, "d_band_centre_of_the_bonded_atoms_when_clean_eV": -1.77, "largest_move_of_a_slab_atom_Å": 0.17, "wavenumbers_cm-1": "93i 84 101 120 168 170 204 213 223 232 246 291 324 411 497 517 546 825 849 961 1072 1074 1144 1187 1379 1409 1417 1419 1439 1443 2909 2948 2981 3011 3021 3070", "structure_Å": "C1 0.00 0.00 2.63; H2 0.76 0.70 2.25; H3 -1.00 0.44 2.46; H4 0.16 -0.17 3.71; N5 0.09 -1.32 1.91; C6 -0.81 -2.26 2.68; H7 -1.79 -1.77 2.80; H8 -0.36 -2.45 3.67; H9 -0.94 -3.20 2.14; Si10 1.91 -1.82 1.83; F11 1.05 -3.98 1.58; F12 2.17 -2.01 3.41; Si(s) -0.58 -1.17 0.06; Si(s) 1.67 -3.85 -0.01; Ni(s) 3.08 -2.06 0.06"}}, "run_times": ["a search for a fragment's poses with the learned potential PET-MAD (92 atoms): 922 s on 16 vCPUs (AMD EPYC).", "a search for a step's saddles with the learned potential PET-MAD (92 atoms): 2,407 s on 16 vCPUs (Intel Xeon).", "rev-vdW-DF2 search for a saddle and its ends in our DFT code, with the learned potential PET-MAD choosing the steps (92 atoms): 1,678 s on 16 vCPUs (Intel Xeon).", "rev-vdW-DF2 relaxation of a slab in our DFT code (80 atoms): 40 s on 16 vCPUs (Intel Xeon).", "rev-vdW-DF2 single point on a slab in our DFT code, with a search for lower electronic states, 3 runs (80 to 92 atoms): 25 to 853 s each on 16 vCPUs (AMD EPYC, Intel Xeon).", "r²SCAN+rVV10 single point on a slab in our DFT code, with a search for lower electronic states, 2 runs (80 to 92 atoms): 151 to 243 s each on 16 vCPUs (AMD EPYC, Intel Xeon).", "optB88-vdW single point on a slab in our DFT code, with a search for lower electronic states, 2 runs (80 to 92 atoms): 42 to 48 s each on 16 vCPUs (AMD EPYC, Intel Xeon).", "RPBE single point on a slab in our DFT code, with a search for lower electronic states, 2 runs (80 to 92 atoms): 28 to 179 s each on 16 vCPUs (AMD EPYC, Intel Xeon).", "searches for saddles and their ends with a learned potential, and not DFT (92 atoms): 25 s on one shared H100.", "rev-vdW-DF2 force constants of an adsorbate by finite differences in our DFT code, 2 runs (92 atoms): 503 to 653 s each on 16 vCPUs (AMD EPYC, Intel Xeon)."]}